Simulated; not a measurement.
{"formula": "TiNb2Ir5", "space_group": "Pbam", "property": "plasma frequency and Fermi velocity", "method": {"name": "r²SCAN", "program": "The DFT code and BoltzTraP2 26.3.1", "known_error": "In our tests on 28 metals, its plasma frequencies missed the measured ones by 13% in the median and were mostly too high, most of all in the magnets Fe and FeSn, at 1.7 and 2.6 times the measured."}, "notes": ["BoltzTraP2 interpolated the bands from 1017 irreducible k-points. The sums over the Fermi surface are at 300 K, without spin–orbit coupling. The plasma frequency is Drude's, unscreened. All electrons are taken to have one mean free path λ, which isn't calculated. Correlations that make electrons heavier are left out."], "structure": {"cell": {"a": 5.558, "b": 11.042, "c": 3.964}, "sites": [["Ti", "2a", 0, 0, 0], ["Nb", "4h", 0.2077, 0.3634, 0.5], ["Ir", "2c", 0, 0.5, 0], ["Ir", "4g", 0.0272, 0.7523, 0], ["Ir", "4h", 0.2268, 0.1177, 0.5]], "relaxed_in": "r²SCAN", "starting_structure": "a calculated one from the Alexandria database"}, "values": {"plasma_frequency_eV": 3.38, "rms_fermi_velocity_1e5_m_per_s": 3.53, "resistivity_times_mean_free_path_1e-16_ohm_m2": 16.7, "lowest_plasma_frequency_eV": 2.76, "highest_plasma_frequency_eV": 4.03, "resistivity_times_mean_free_path_along_best_axis_1e-16_ohm_m2": 12.4, "resistivity_times_mean_free_path_along_worst_axis_1e-16_ohm_m2": 23.4}, "ground_state": {"method": "r²SCAN", "program": "dft", "energy_above_hull_meV_per_atom": 59, "magnetic_order": "none"}, "notes_on_the_results": {"notes": ["The plasma frequency is 4.03 eV along c, 3.24 along a and 2.76 along b, with a root mean square of 3.38. On their own k-mesh, these sums have 0.53 states per eV and atom at the Fermi level.", "The resistivity times λ is 12.4 × 10⁻¹⁶ Ω m² along c, 17.7 along a and 23.4 along b, with a harmonic mean of 16.7."]}, "run_times": {"this_property": ["r²SCAN single point with band energies, 8 runs (16 atoms, 180 k-points): from 10 s (bands at 64 k-points) to 73 s (bands at 509 k-points) on 16 vCPUs (Intel Xeon), summing to 6.3 min.", "BoltzTraP2, band interpolation and Boltzmann transport, 4 runs (16 atoms): from 4 s (13 bands, 159 irreducible k-points) to 10 s (13 bands, 1,017 irreducible k-points) on 4 vCPUs (AMD EPYC), summing to 25 s.", "Together these used 1.7 vCPU-hours."]}}